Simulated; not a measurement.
{"formula": "Tl2HfSi2O7", "space_group": "P2_1/m", "property": "relaxed structure and formation energy", "method": {"name": "r²SCAN", "program": "our DFT code", "known_error": "On oxides and halides in our tests, it missed measured formation enthalpies by 0.07 eV per atom and volumes by 1% on average. Its competing phases and elements may have used any of our builds. Put on one zero, their energies agreed within 0.13 meV per atom in nine of ten, but about one magnetic run in fifty ended in another state."}, "notes": ["A learned potential took the relaxation's first steps, and DFT finished it. No distortion of lower symmetry was looked for, except any that an order of spins or orbitals brings, so the crystal may be unstable against one.", "The values with spin–orbit coupling rest on a further run, with no atom moved. All the others leave it out. In our tests on six compounds, our DFT code and VASP differed by 0.01 eV per atom on average in the coupling's effect on the formation energy.", "The hull is built from a list of measured and predicted phases of these elements, in the same method. Most of those were relaxed by a learned potential and then loosely by DFT, which in a few left the potential's cell as it was.", "In our tests the cohesive energies of 22 transition metals missed by 0.4 eV per atom on average, and a compound carries its elements' errors in proportion.", "Without spin–orbit coupling, which lowers free atoms of Tl, Pb, Bi and Po, the cohesive energy is too high.", "A label such as Tl1 counts that element's sites, in the structure's order.", "The formation energy is relative to hcp Tl, hcp Hf, diamond Si and O₂ molecules.", "Our list of phases has no other structure of this formula, so none was compared.", "The gap in r²SCAN is typically 20 to 30% too narrow, by our tests.", "With spin–orbit coupling a gap in r²SCAN is usually too narrow, so it needn't be nearer the real one than the gap without."], "values": {"formation_energy_eV_per_atom": -2.711, "energy_above_hull_meV_per_atom": 0, "cohesive_energy_eV_per_atom": 6.02, "band_gap_eV": 4.26, "gap_is_direct": false, "least_direct_gap_eV": 4.29, "density_g_per_cm3": 7.18, "volume_Å3_per_atom": 14.56, "magnetic_order": "none", "formation_energy_with_spin_orbit_eV_per_atom": -2.679, "band_gap_with_spin_orbit_eV": 3.98, "least_direct_gap_with_spin_orbit_eV": 4.04, "dimensions_of_bonding": 3, "is_polar": false, "nearest_neighbours_Å": {"Si–O": 1.62, "Hf–O": 2.05, "Tl–O": 2.85}, "neighbours": {"Tl1": "13 O at 2.85 to 3.63 Å, 3 Si (1 at 3.32 and 2 at 3.37 Å) and 1 Tl at 3.66 Å [2 more O at 3.90 to 3.98 Å]", "Tl2": "10 O at 2.91 to 3.24 Å, 3 Si (1 at 3.21 and 2 at 3.23 Å) and 1 Tl at 3.66 Å [2 more O at 3.67 Å]", "Hf": "6 O at 2.05 to 2.10 Å [HfO₆ octahedron, angles 87 to 94°]", "Si1 and Si2": "4 O at 1.62 to 1.65 Å [SiO₄ tetrahedron, angles 105 to 113°]", "O1": "2 Si at 1.65 Å (150° apart) and 3 Tl (1 at 3.02 and 2 at 3.19 Å)", "O2": "1 Si at 1.62 Å, 1 Hf at 2.08 Å (Si–O–Hf 151°) and 3 Tl (2 at 2.95 and 1 at 3.31 Å)", "O3 and O4": "1 Si at 1.62 Å, 1 Hf at 2.07 to 2.10 Å (Si–O–Hf 150 to 175°) and 3 Tl at 2.85 to 3.24 Å", "O5": "1 Si at 1.62 Å, 1 Hf at 2.05 Å (Si–O–Hf 166°) and 2 Tl at 3.02 and 3.11 Å"}, "shortest_distances_of_other_pairs_Å": {"Si–Si": 3.18, "Hf–Si": 3.59, "Tl–Hf": 3.75}, "lowest_mixture_of_other_formulas": [{"formula": "Tl2HfSi3O9", "space_group": "P6_3/m", "share_of_atoms": 0.714, "formation_energy_eV_per_atom": -2.793, "structure_is_by_analogy": true}, {"formula": "Tl6Si2O7", "space_group": "P-3", "share_of_atoms": 0.179, "formation_energy_eV_per_atom": -1.714, "structure_is_from": "the Materials Project"}, {"formula": "HfO2", "space_group": "P2_1/c", "share_of_atoms": 0.107, "formation_energy_eV_per_atom": -3.802, "structure_is_from": "the Materials Project"}], "energy_above_that_mixture_meV_per_atom": -2}, "structure": {"cell": {"a": 7.258, "b": 5.623, "c": 9.002, "beta": 107.97}, "sites": [["Tl", "2e", 0.1837, 0.25, 0.0399], ["Tl", "2e", 0.2967, 0.25, 0.4647], ["Hf", "2e", 0.7672, 0.25, 0.2394], ["Si", "2e", 0.5672, 0.25, 0.8219], ["Si", "2e", 0.9082, 0.25, 0.6686], ["O", "2e", 0.6963, 0.25, 0.6999], ["O", "2e", 0.714, 0.25, 0.9982], ["O", "2e", 0.8566, 0.25, 0.4807], ["O", "4f", 0.022, 0.0121, 0.7487], ["O", "4f", 0.4355, 0.0123, 0.7806]], "relaxed_in": "r²SCAN", "before_relaxation": {"source": "a guess, made by putting other elements into another crystal's structure, and relaxing or resizing it with learned potentials", "space_group": "P2_1/m", "cell": {"a": 7.253, "b": 5.613, "c": 9.038, "beta": 108.27}, "sites": [["Tl", "2e", 0.179, 0.25, 0.0414], ["Tl", "2e", 0.303, 0.25, 0.4639], ["Hf", "2e", 0.7666, 0.25, 0.2395], ["Si", "2e", 0.5695, 0.25, 0.8233], ["Si", "2e", 0.908, 0.25, 0.6675], ["O", "2e", 0.6971, 0.25, 0.7007], ["O", "2e", 0.7182, 0.25, 0.9986], ["O", "2e", 0.8538, 0.25, 0.4802], ["O", "4f", 0.0224, 0.012, 0.7471], ["O", "4f", 0.438, 0.0118, 0.7825]]}}, "notes_on_the_results": {"notes": ["Through its 13 O, Tl1 shares faces with 3 Tl, 3 Hf and 2 Si, edges with 7 Tl, 1 Hf and 4 Si, and corners with 4 Tl and 1 Si. Through its 10 O, Tl2 shares faces with 1 Tl, 1 Hf and 3 Si, edges with 9 Tl and 2 Hf, and corners with 4 Tl and 4 Si. Through its 6 O, Hf shares faces with 4 Tl, edges with 3 Tl, and corners with 6 Si. Through its 4 O, Si1 shares faces with 3 Tl, an edge with 1 Tl, and corners with 3 Tl, 3 Hf and 1 Si (Si–O–Si 150°). Through its 4 O, Si2 shares faces with 2 Tl, edges with 3 Tl, and corners with 2 Tl, 3 Hf and 1 Si (Si–O–Si 150°).", "The relaxed crystal is itself among the listed phases, one built by analogy with a form of Na₂HfSi₂O₇.", "No moments survive from a start with parallel spins.", "The band gap is indirect, from a point near k = (0.49, 0.46, −0.08) to Γ. The least direct gap lies at a point near k = (0.47, 0.46, 0.02). Here k is in the reciprocal axes of the conventional cell."]}, "run_times": {"relaxation_and_ground_state": ["The learned potential PET-MAD, first guess at the structure, which DFT may not use (24 atoms): 17 s on 4 vCPUs (AMD EPYC).", "Our DFT code, r²SCAN single point, 2 runs (24 atoms): 17 s (18 k-points) and 32 s (24 k-points, spin-polarised) on 4 vCPUs (Intel Xeon).", "Our DFT code, r²SCAN relaxation, 2 runs (24 atoms): 12 s (24 k-points, 7 steps) and 12 s (120 k-points, 2 steps) on 16 vCPUs (Intel Xeon).", "Our DFT code, r²SCAN single point with band energies (24 atoms, 24 k-points, bands at 85 k-points): 18 s on 16 vCPUs (Intel Xeon).", "Our DFT code, r²SCAN single point with band energies, 3 runs (24 atoms, 24 k-points): from 24 s (bands at 10 k-points) to 29 s (bands at 15 k-points) on 4 vCPUs (Intel Xeon), summing to 82 s.", "Our DFT code, r²SCAN+SOC single point with band energies, 2 runs (24 atoms, 18 k-points): 19 s (bands at 15 k-points) and 19 s (with a search for the band edges over many further k-points) on 16 vCPUs (Intel Xeon).", "Together these used 31 vCPU-minutes."]}}